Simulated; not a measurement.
{"reaction": "AlH2(nPr) → AlH3 + propene", "what": "β-Hydride elimination from nPr in dihydrido(propyl)aluminium, in the gas", "ligands": {"nPr": "propyl"}, "about": "Each species is calculated as one uncharged molecule in vacuum, in its lowest form found, whatever its form in a real solid, liquid or vapour. Molecules are chosen to fill series, and some have never been made.", "series": ["β-Hydride elimination from nPr in MH2(nPr), in the gas", "β-Hydride elimination from X in AlH2X, in the gas", "β-Hydride elimination from nPr in Al(nPr)Z2, in the gas"], "method": {"program": "The DFT code, in Gaussian basis sets, with all electrons and scalar relativity (X2C).", "structures": "Shapes, conformers and spins were searched with the learned potential OrbMol-v2. The lowest few of each spin were then relaxed in PBE0-D3(BJ), which also gave the harmonic vibrations. That used x2c-TZVPPall on C and H, and the energies' basis on other atoms.", "energies": "Single points on those structures, each with a search for lower electronic states, in x2c-TZVPPall (quadruple zeta from K on) with added diffuse functions, and with no counterpoise correction. Open shells are unrestricted, and so is a singlet where that lowers it. Each species has the spin that is lowest in ωB97M-V, which is the main method. ωB97M(2) is a double hybrid.", "CCSD(T)": "On restricted Hartree–Fock orbitals, in x2c-TZVPPall, plus MP2's change on going to x2c-QZVPPall with added diffuse functions. Hf to Hg instead have cc-pwCVTZ-PP and cc-pwCVQZ-PP, with core potentials. The valence is correlated, with any shells just under it, and the rest is frozen. It isn't extrapolated to a complete basis.", "thermal_terms": "An ideal gas at 1 bar, of rigid rotors with PBE0-D3(BJ)'s unscaled harmonic vibrations. The entropy of modes under about 100 cm⁻¹ is damped by Grimme's formula. Only one conformer counts, so entropies and free energies of floppy molecules are rough. All the methods share these terms, and the spin–orbit shift.", "charges_and_bond_orders": "Intrinsic charges and spin populations come from the DFT code's own form of intrinsic atomic orbitals, and bond orders are Wiberg–Mayer indices in similar orbitals.", "spin_orbit_coupling": "Only degenerate radicals' first-order lowering is counted, from their PBE0 orbitals, or for a free atom from the DFT code's built-in PBE atom."}, "check_against_measurements": "This kind of step is unchecked, as the check had no such case. On 16 measured enthalpies of reductive elimination (of H2, CH4, SiH4 or a halogen, mostly from groups 13 and 14), ωB97M-V is off by a mean of 11 kJ/mol (3.7%), and passes the marks that were set beforehand.", "check_of_the_search": "Of 139 random reactions that were searched again, with 2.5 times the effort and other random starts, 0 of 263 species and 2 of 32 saddles came out over 4 kJ/mol lower. The largest fall in a barrier was 41 kJ/mol (13%). The reaction enthalpies moved by a mean of 0.1 kJ/mol (0.04%). That leaves out 1 whose repeat hadn't ended.", "products_less_reactants": {"enthalpy_at_298_K_kJ_per_mol": {"ωB97M-V": 111.2, "PBE0-D3(BJ)": 122.6, "r²SCAN-D4": 114.9, "ωB97M(2)": 110.4, "CCSD(T)": 106.0}, "agreement": "The 5 values agree on its sign. They span 17 kJ/mol, or 15% of ωB97M-V's.", "its_parts_kJ_per_mol": {"ωB97M-V electronic energy": 127.9, "spin–orbit shift": 0.0, "PBE0-D3(BJ) zero-point energy": -20.0, "heating to 298 K": 3.3}, "PBE0-D3(BJ)_entropy_at_298_K_J_per_mol_K": 135, "ωB97M-V_Gibbs_energy_at_1_bar_kJ_per_mol": {"298 K": 71, "500 K": 43, "700 K": 15}, "D3(BJ)_dispersion's_part_of_PBE0's_value_kJ_per_mol": 7.7}, "barrier": {"path": "One step, in the reactant's spin, in which a hydrogen moves from the ligand's β carbon to the centre, through a four-membered ring. No other mechanism was searched, and one may be faster.", "search": "It's the lowest found in 16 tries with the learned potential OrbMol-v2, refined in PBE0-D3(BJ). Only the potential's own saddle, which lies close by, was followed downhill to both sides.", "check_against_measurements": "A check on 9 measured activation energies (of β-hydride elimination from alkyls of B, Al and Ga, and of the decay of SiH4, Si2H6 and GeH4) missed its marks, as only 5 gave a saddle in PBE0. With ωB97M-V added for such saddles, 9 of the same cases give one, and ωB97M-V is off by a mean of 10 kJ/mol (6.3%), and most on Si2H6, whose saddle lies under its products. Its changes between like molecules are 83% off, and too few are clear for a verdict.", "notes": ["In enthalpy the saddle lies below the separate products, so parting those takes more than this barrier."], "from_the_separate_reactants_to_the_saddle_without_tunnelling": {"enthalpy_at_298_K_kJ_per_mol": {"ωB97M-V": 105.4, "PBE0-D3(BJ)": 97.4, "r²SCAN-D4": 84.4, "ωB97M(2)": 110.1, "CCSD(T)": 109.3}, "agreement": "The 5 values agree on its sign. They span 26 kJ/mol, or 24% of ωB97M-V's.", "its_parts_kJ_per_mol": {"ωB97M-V electronic energy": 117.8, "spin–orbit shift": 0.0, "PBE0-D3(BJ) zero-point energy": -10.2, "heating to 298 K": -2.2}, "PBE0-D3(BJ)_entropy_at_298_K_J_per_mol_K": -19, "ωB97M-V_Gibbs_energy_at_1_bar_kJ_per_mol": {"298 K": 111, "500 K": 114, "700 K": 117}, "D3(BJ)_dispersion's_part_of_PBE0's_value_kJ_per_mol": -0.9}, "saddle_in_PBE0-D3(BJ)": {"imaginary_wavenumber_cm⁻¹": 687, "breaking": [{"bond": "C–H", "length_Å": 1.751, "order": 0.26}, {"bond": "Al–C", "length_Å": 2.123, "order": 0.47}], "forming": [{"bond": "Al–H", "length_Å": 1.66, "order": 0.57}], "moving_hydrogen's_intrinsic_charge_e": -0.15, "centre's_intrinsic_charge_e": 0.61, "atoms_Å": "Al 0.000 0.000 0.000; H 0.032 -0.873 -1.320; H -0.875 1.279 0.332; C 1.430 0.237 2.879; C 1.133 -0.783 1.826; C -0.154 -1.307 1.665; H 1.524 -0.283 3.837; H 0.615 0.956 2.969; H 2.355 0.776 2.680; H 1.971 -1.388 1.497; H 1.553 0.291 0.508; H -0.275 -2.304 1.261; H -0.953 -0.921 2.285"}}, "rates": {"method": "Transition-state theory for this one path, with no tunnelling or recrossing. It's capped where the step or its reverse would outrun the collisions of hard spheres 5 Å across. It's the forward rate alone, in the high-pressure limit, so a small molecule at a reactor's pressure can be far slower, and a surface far faster. The rates aren't checked against measurements, and an error of 10 kJ/mol changes one 8-fold at 300 °C. The methods share their entropies, whose error can be tenfold too, and isn't in the spread.", "200 °C": {"log10_of_the_rate_per_s": {"ωB97M-V": 0.5, "PBE0-D3(BJ)": 1.3, "r²SCAN-D4": 2.8, "ωB97M(2)": -0.1, "CCSD(T)": 0.0}, "spread_across_methods_in_powers_of_ten": 2.8, "in_ωB97M-V": {"set_by": "the saddle", "ΔH_kJ_per_mol": 105, "log10_of_the_prefactor_of_exp(−ΔH/RT)_per_s": 12.0}}, "300 °C": {"log10_of_the_rate_per_s": {"ωB97M-V": 2.6, "PBE0-D3(BJ)": 3.3, "r²SCAN-D4": 4.5, "ωB97M(2)": 2.2, "CCSD(T)": 2.3}, "spread_across_methods_in_powers_of_ten": 2.3, "in_ωB97M-V": {"set_by": "the saddle", "ΔH_kJ_per_mol": 105, "log10_of_the_prefactor_of_exp(−ΔH/RT)_per_s": 12.2}}, "400 °C": {"log10_of_the_rate_per_s": {"ωB97M-V": 4.1, "PBE0-D3(BJ)": 4.8, "r²SCAN-D4": 5.8, "ωB97M(2)": 3.8, "CCSD(T)": 3.8}, "spread_across_methods_in_powers_of_ten": 2.0, "in_ωB97M-V": {"set_by": "the saddle", "ΔH_kJ_per_mol": 104, "log10_of_the_prefactor_of_exp(−ΔH/RT)_per_s": 12.2}}}, "species": [{"species": "AlH2(nPr)", "name": "dihydrido(propyl)aluminium", "formula": "C3H9Al", "spin": "singlet", "starts_relaxed": {"by the learned potential": 32, "by DFT, until clearly higher": 3}, "in_PBE0-D3(BJ)": {"bonds_to_the_centre": [{"ligand": "H", "count": 2, "distances_Å": {"Al–H": 1.589}, "bond_order": 0.92, "relaxed_force_constant_N_per_m": 207, "ligand's_intrinsic_charge_e": -0.23}, {"ligand": "nPr", "count": 1, "distances_Å": {"Al–C": 1.959}, "bond_order": 0.84, "relaxed_force_constant_N_per_m": 220, "ligand's_intrinsic_charge_e": -0.35}], "angles_degrees": {"C–Al–H": [120, 121], "H–Al–H": [119]}, "centre's_charge_e": {"intrinsic": 0.82, "Bader": 2.24}, "dipole_moment_D": 0.94, "highest_filled_level_eV": -7.5, "orbital_gap_eV": 6.2, "zero_point_energy_kJ_per_mol": 277.4, "entropy_at_298_K_J_per_mol_K": 337, "strongest_harmonic_infrared_bands_[cm⁻¹,km/mol]": [[505, 60], [688, 166], [785, 248], [1892, 167], [1901, 260]], "atoms_Å": "Al 0.000 0.000 0.000; H -1.342 -0.379 0.763; H 0.623 -1.043 -1.028; C 3.193 0.909 0.677; C 2.313 1.828 -0.153; C 0.845 1.748 0.261; H 2.895 -0.138 0.555; H 3.120 1.152 1.740; H 4.244 0.980 0.390; H 2.416 1.563 -1.211; H 2.683 2.855 -0.064; H 0.730 2.049 1.310; H 0.246 2.477 -0.304"}}, {"species": "AlH3", "name": "aluminium trihydride", "formula": "H3Al", "spin": "singlet", "starts_relaxed": {"by the learned potential": 16, "by DFT, until clearly higher": 3}, "in_PBE0-D3(BJ)": {"bonds_to_the_centre": [{"ligand": "H", "count": 3, "distances_Å": {"Al–H": 1.584}, "bond_order": 0.93, "relaxed_force_constant_N_per_m": 212, "ligand's_intrinsic_charge_e": -0.23}], "angles_degrees": {"H–Al–H": [120]}, "centre's_charge_e": {"intrinsic": 0.7, "Bader": 2.22}, "dipole_moment_D": 0.0, "highest_filled_level_eV": -8.57, "orbital_gap_eV": 6.8, "zero_point_energy_kJ_per_mol": 48.1, "entropy_at_298_K_J_per_mol_K": 208, "strongest_harmonic_infrared_bands_[cm⁻¹,km/mol]": [[702, 324], [785, 414], [1927, 516]], "atoms_Å": "Al 0.000 0.000 0.000; H 0.311 0.949 -1.230; H 1.128 -0.303 1.071; H -1.438 -0.645 0.160"}}, {"species": "propene", "name": "propene", "formula": "C3H6", "smiles": "C=CC", "spin": "singlet"}], "run_times": ["search over shapes, conformers and spins, with the learned potential OrbMol-v2, 3 runs (4 to 13 atoms): 11 to 54 s each on 4 vCPUs (AMD EPYC, Intel Xeon).", "PBE0-D3(BJ) relaxations and vibrations, in the DFT code, 3 runs (4 to 13 atoms): 12 to 122 s each on 4 vCPUs (AMD EPYC).", "single points in four functionals, with PBE0's charges and bond orders, in the DFT code, 4 runs (4 to 13 atoms): 12 to 82 s each on 4 vCPUs (AMD EPYC).", "CCSD(T) in a triple-zeta basis, and MP2 in a quadruple-zeta one, in the DFT code, 2 runs (13 atoms): 21 to 25 s each on 16 vCPUs (AMD EPYC).", "CCSD(T) in a triple-zeta basis, and MP2 in a quadruple-zeta one, in the DFT code (4 atoms): 5 s on 4 vCPUs (AMD EPYC).", "CCSD(T) in a triple-zeta basis, and MP2 in a quadruple-zeta one, in the DFT code (9 atoms): 7 s on 8 vCPUs (AMD EPYC).", "search for the saddle point, with the learned potential OrbMol-v2 (13 atoms): 196 s on 4 vCPUs (Intel Xeon).", "PBE0-D3(BJ) saddle search and vibrations, in the DFT code (13 atoms): 74 s on 4 vCPUs (AMD EPYC)."]}